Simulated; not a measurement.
{"formula": "LaSc2Rh", "space_group": "Pnma", "property": "relaxed structure and formation energy", "method": {"name": "r²SCAN", "program": "dft", "known_error": "On alloys and other crystals with few anions or none in our tests, it missed measured formation enthalpies by 0.05 eV per atom and volumes by 1.5% on average. Its competing phases and elements may have used any of our builds. Put on one zero, their energies agreed within 0.13 meV per atom in nine of ten, but about one magnetic run in fifty ended in another state."}, "notes": ["A learned potential took the relaxation's first steps, and DFT finished it. No distortion of lower symmetry was looked for, except any that an order of spins or orbitals brings, so the crystal may be unstable against one.", "The hull is built from a list of measured and predicted phases of these elements, in the same method. Most of those were relaxed by a learned potential and then loosely by DFT, which in a few left the potential's cell as it was.", "In our tests the cohesive energies of 22 transition metals missed by 0.4 eV per atom on average, and a compound carries its elements' errors in proportion.", "The states at the Fermi level are averaged over about 0.1 eV.", "The formation energy is relative to double hcp La, hcp Sc (ferromagnetic in r²SCAN, unlike the real metal; the moments lower that metal by about 40 meV per Sc atom) and fcc Rh.", "Our list of phases has no other structure of this formula, so none was compared."], "structure": {"cell": {"a": 6.998, "b": 8.998, "c": 6.262}, "sites": [["La", "4c", 0.0453, 0.25, 0.1255], ["Sc", "8d", 0.1711, 0.0656, 0.6602], ["Rh", "4c", 0.3795, 0.25, 0.9196]], "relaxed_in": "r²SCAN", "before_relaxation": {"source": "a calculated one from the Alexandria database", "space_group": "Pnma", "cell": {"a": 7.057, "b": 8.973, "c": 6.212}, "sites": [["La", "4c", 0.0377, 0.25, 0.1303], ["Sc", "8d", 0.1742, 0.0648, 0.6578], ["Rh", "4c", 0.38, 0.25, 0.916]]}}, "values": {"formation_energy_eV_per_atom": -0.486, "energy_above_hull_meV_per_atom": 67, "cohesive_energy_eV_per_atom": 4.84, "band_gap_eV": 0.0, "states_at_fermi_level_per_eV_per_atom": 0.8, "unenhanced_sommerfeld_coefficient_mJ_per_K2_per_mol_of_atoms": 1.87, "density_g_per_cm3": 5.59, "volume_Å3_per_atom": 24.64, "magnetic_order": "none", "dimensions_of_bonding": 3, "is_polar": false, "nearest_neighbours_Å": {"La–Rh": 2.67, "Sc–Rh": 2.68}, "neighbours": {"La": "2 Rh at 2.67 and 3.08 Å (141° apart), 10 Sc at 3.47 to 3.84 Å and 2 La at 3.83 Å [1 more Rh at 3.60 Å]", "Sc": "3 Rh (1 at 2.68, 1 at 2.74 and 1 at 3.23 Å, the nearest two 98° apart), 6 Sc at 3.32 to 3.68 Å and 5 La at 3.47 to 3.84 Å", "Rh": "2 La at 2.67 and 3.08 Å and 6 Sc (2 at 2.68, 2 at 2.74 and 2 at 3.23 Å)"}, "lowest_mixture_of_other_formulas": [{"formula": "Sc11Rh4", "space_group": "Fm-3m", "share_of_atoms": 0.536, "formation_energy_eV_per_atom": -0.601, "structure_is_by_analogy": true}, {"formula": "La", "share_of_atoms": 0.25}, {"formula": "ScRh", "space_group": "Pm-3m", "share_of_atoms": 0.214, "formation_energy_eV_per_atom": -1.075, "structure_is_from": "the Materials Project"}], "energy_above_that_mixture_meV_per_atom": 67}, "notes_on_the_results": {"notes": ["No lower state came from starting with parallel or opposed spins."]}, "run_times": {"relaxation_and_ground_state": ["The learned potential PET-MAD, first guess at the structure, which DFT may not use (16 atoms): 14 s on 4 vCPUs (AMD EPYC).", "r²SCAN single point, 2 runs (16 atoms): 28 s (120 k-points, light settings) and 87 s (24 k-points, spin-polarised) on 4 vCPUs (Intel Xeon).", "r²SCAN single point, 17 runs (16 atoms): from 15 s (240 k-points) to 65 s (120 k-points, spin-polarised, light settings) on 16 vCPUs, summing to 8.7 min.", "r²SCAN relaxation (16 atoms, 96 k-points, 7 steps): 20 s on 16 vCPUs (AMD EPYC).", "r²SCAN single point with band energies (16 atoms, 120 k-points, bands at 135 k-points): 20 s on 16 vCPUs (AMD EPYC).", "Together these used 2.6 vCPU-hours."]}}